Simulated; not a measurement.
{"formula": "Y4PtGa12", "space_group": "Im-3m", "property": "Bader charges", "method": {"name": "r²SCAN, with Bader's analysis of the density", "program": "our DFT code", "known_error": "In our tests on over 100 crystals, our DFT code's and VASP's mean charges of an element differed by 0.01 e in the median, and by about 0.3 e at most, in perchlorates, where our DFT code's match a calculation with all the electrons."}, "notes": ["Sites are numbered by element in the order of the structure's list, and are given only where an element's atoms differ by 0.05 e or more.", "A Bader charge is not an oxidation state: in a salt it's usually smaller, and in an alloy it also counts how the atoms share the space.", "Our own script averages the atoms' charges, and gives any maximum of the density on a bond between two like atoms of a non-metal or metalloid to those atoms.", "Electrons between the atoms, as in an electride, count as an atom's unless the density has a maximum there.", "The values leave out spin–orbit coupling."], "values": {"mean_charges_e": {"Y": 1.56, "Pt": -1.3, "Ga": -0.41}, "charges_of_unlike_sites_e": {"Ga1": -0.5, "Ga2": -0.32}, "mean_basin_volumes_Å3": {"Y": 15.5, "Pt": 24.3, "Ga": 19.0}}, "structure": {"cell": {"a": 8.573}, "sites": [["Y", "8c", 0.25, 0.25, 0.25], ["Pt", "2a", 0, 0, 0], ["Ga", "12d", 0.25, 0, 0.5], ["Ga", "12e", 0.2982, 0, 0]], "relaxed_in": "r²SCAN", "starting_structure": "a calculated one from the Materials Project"}, "ground_state": {"method": "r²SCAN", "program": "our DFT code", "energy_above_hull_meV_per_atom": 0, "magnetic_order": "none"}, "run_times": {"this_property": ["Our DFT code, r²SCAN single point with Bader charges (17 atoms, 7×7×7 k-mesh): 28 s on 4 vCPUs (AMD EPYC)."]}}